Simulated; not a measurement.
{"formula": "K2LiInAs2", "space_group": "Cmce", "property": "point defect", "of": {"defect": "Li on K's site", "site": ["K", "8f", 0, 0.1741, 0.7263]}, "method": {"name": "HSE06 supercell at one k-point, with the atoms held where r²SCAN+rVV10 left them after a search in PBEsol, and corrected for its size", "program": "VASP 6.6.1, with our DFT code for the band gap and the permittivities, and pydefect 0.10.1 for the correction"}, "notes": ["Charges from +2 to −2 were calculated, in a supercell of 48 atoms whose images lie 11.9 Å apart. There, at one mean-value k-point, away from Γ, VASP relaxed 18 defect structures with PBEsol, and then, with r²SCAN+rVV10, the best at each charge that the defect held. A relaxation stops, often at its first step in the second functional, once it is predicted to gain under 4 meV more in the first or 8 meV in the second, and that gain is counted. One that runs out of steps may have up to 50 meV left. The size correction (after Kumagai and Oba) uses a static permittivity of 9.0 to 14.0 by axis. Of two sites it is on the one that is lowest at a charge of 0, by 0.10 eV in PBEsol. Its other charges were started only there, and on another site its levels may differ.", "VASP then ran HSE06 on one of the defect's structures and on the perfect cell, with the atoms held. Those are the states that were stable in r²SCAN or might become so, and the hybrid hasn't tested any other charge. The valence-band top is the perfect cell's highest level, moved by r²SCAN's step from its k-point to the true top, and the gap of 1.4 eV is HSE06's by our DFT code.", "An electron that might trap itself beside it wasn't sought. Only the nearest neighbours are listed, so longer bonds may be left out.", "The remaining notes are on the crystal's structure and ground state.", "The gap in r²SCAN+rVV10 is typically 20 to 30% too narrow, by our tests."], "values": {"host_band_gap_eV": 1.42, "stable_charges": [0], "transition_levels": []}, "structure": {"cell": {"a": 12.818, "b": 15.461, "c": 6.367}, "sites": [["K", "8e", 0.25, 0.1766, 0.25], ["K", "8f", 0, 0.1741, 0.7263], ["Li", "8d", 0.3805, 0, 0], ["In", "8d", 0.1319, 0, 0], ["As", "8e", 0.25, 0.3987, 0.25], ["As", "8f", 0, 0.0984, 0.2312]], "relaxed_in": "r²SCAN+rVV10", "starting_structure": "a measured one from the Crystallography Open Database"}, "ground_state": {"method": "r²SCAN+rVV10", "program": "our DFT code", "energy_above_hull_meV_per_atom": 0, "magnetic_order": "none"}, "notes_on_the_results": {"notes": ["The defect is neutral at every Fermi level, with no level found in the gap. No positive state was found to be stable in the gap. No negative state was found to be stable in the gap.", "Counting from the valence-band top, the study from r²SCAN+rVV10's energies, in the same gap, has no level in the gap.", "At a charge of 0, it has 2 Li at 2.93 to 2.96 Å, 5 As at 3.01 to 3.46 Å and 2 In at 3.07 to 3.10 Å, where K had 5 As at 3.36 to 3.52 Å, 2 Li at 3.42 Å, 2 In at 3.62 Å and 4 K at 3.95 Å (of which 4 K are now 4.28 to 4.39 Å away and 1 As is now 4.33 Å away), and lies 0.8 Å off the site."], "on_the_method": {"known_error": "This sort of defect wasn't checked systematically, but donors' levels deeper than 0.1 eV were 0.3 eV from measured ones on average, and anion vacancies' 0.5 eV."}}, "run_times": {"this_property": ["Our DFT code, r²SCAN single point (24 atoms, 16 k-points): 22 s on 4 vCPUs (AMD EPYC).", "Our DFT code, r²SCAN single point (24 atoms, 72 k-points): 12 s on 16 vCPUs (AMD EPYC).", "Our DFT code, r²SCAN single point with band energies (24 atoms, 16 k-points, bands at 31 k-points): 12 s on 16 vCPUs (AMD EPYC).", "Our DFT code, r²SCAN single point with band energies, 3 runs (24 atoms, 16 k-points): from 27 s (bands at 9 k-points) to 31 s (bands at 5 k-points) on 4 vCPUs (AMD EPYC), summing to 86 s.", "Our DFT code, HSE06 single point with band energies (24 atoms, 45 k-points, bands at 1 k-point): 5.1 min on 32 vCPUs (AMD EPYC).", "Our DFT code, r²SCAN single point with band energies (24 atoms, 45 k-points, bands at 4 k-points): 12 s on 16 vCPUs (AMD EPYC).", "Our DFT code, r²SCAN DFPT Γ-point phonons, permittivity and Born charges with their ground state (24 atoms, 45 k-points, further k-points of its own for the field's response): 2.9 min on 16 vCPUs (AMD EPYC).", "pydefect, finite-size charge corrections, 16 runs: 2 s each on 4 vCPUs (Intel Xeon), summing to 32 s.", "Its runs, timed or not, include those on the perfect crystal, and the semilocal search for the defect's structures."]}}